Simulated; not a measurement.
{"formula": "PdCuZn3", "space_group": "Pnma", "property": "orbital make-up of the electronic states", "method": {"name": "r²SCAN, with Löwdin's projections of the states", "program": "our DFT code", "known_error": "In our tests on 61 crystals, our DFT code and VASP agreed within 0.05 eV on a centre and 1 point on a share nine times in ten, but another choice of orbitals often changes a share by 10 to 60% of itself, and typically moves a centre by 0.1 eV, or by 0.3 for an early metal's d and 0.7 for a metal's p."}, "notes": ["Our DFT code projects the states on free atoms' orbitals, made orthogonal by Löwdin's method, and our own script averages over energy, so counts and shares are approximate.", "A shell's centre is the mean energy of the middle 80% of its filled states, over all its element's atoms, and its marks are the means around their 10% and 90% points. Its count includes its share of the bonds, so a formally empty shell has one too.", "In our tests against measurement (in arXiv:1505.05245 and arXiv:2007.11150), r²SCAN put the d states of Zn and Cd 1.6 to 3.2 eV too high.", "Energies are from the Fermi level, and states are counted down to −12 eV, or −17 for Zn 3d. A shell may have gaps between its marks, so its centre is a mean and needn't be a level. Weight in a distant band can pull a mark far out, and the centre too.", "Densities of states are of both spins, and are converged to about 5%, except beside narrow peaks and in dips. Those at the Fermi level are averaged over about 0.1 eV, so beside a steep edge they take in its tail."], "caution": "Some of these results are doubtful; see the notes after them.", "values": {"filled_shells": {"Pd 4d": {"electrons_per_atom": 9.6, "centre_eV": -3.55, "lower_mark_eV": -5.7, "upper_mark_eV": -2.2}, "Cu 3d": {"electrons_per_atom": 9.8, "centre_eV": -3.29, "lower_mark_eV": -4.5, "upper_mark_eV": -2.5}, "Zn 3d": {"electrons_per_atom": 10.0, "centre_eV": -7.74, "lower_mark_eV": -8.3, "upper_mark_eV": -7.1}}, "states_at_the_fermi_level_per_eV_per_atom": 0.26, "mean_states_per_eV_per_atom_in_ranges_from_the_fermi_level": {"−1.5 to 0 eV": 0.29, "−0.3 to 0 eV": 0.28, "0 to 0.3 eV": 0.26, "0 to 1.5 eV": 0.23}, "shares_at_the_fermi_level_percent": {"Pd 4d": 12, "Cu 3d": 6, "Zn 3d": 1, "the rest": 81}, "states_at_the_fermi_level_per_eV_per_atom_of_its_element": {"Pd 4d": 0.16, "Cu 3d": 0.075, "Zn 3d": 0.006}}, "structure": {"cell": {"a": 5.276, "b": 3.837, "c": 13.22}, "sites": [["Pd", "4c", 0.0764, 0.25, 0.1552], ["Cu", "4c", 0.1383, 0.25, 0.5461], ["Zn", "4c", 0.0772, 0.25, 0.3576], ["Zn", "4c", 0.141, 0.25, 0.9543], ["Zn", "4c", 0.1691, 0.25, 0.7458]], "relaxed_in": "r²SCAN", "starting_structure": "a calculated one from the Alexandria database"}, "ground_state": {"method": "r²SCAN", "program": "our DFT code", "energy_above_hull_meV_per_atom": 15, "magnetic_order": "none"}, "notes_on_the_results": {"notes": ["Within 1.5 eV of the Fermi level the density of states, per eV and atom and averaged over about 0.1 eV, is highest (0.36) at −0.60 eV. Within 1.5 eV of the Fermi level it is lowest (0.20) at the upper end of that range.", "The rest of the states lies in shells that aren't named, such as most elements' outer s, or in no orbital, as between the atoms. At the Fermi level it is so large that the named shells are a poor description. Most metals' empty p shells aren't projected on, so their neighbours' counts and shares take in part of that weight."]}, "run_times": {"this_property": ["Our DFT code, r²SCAN single point with density of states (20 atoms, 189 k-points, 1,105-point k-mesh for the density of states): 1.9 min on 16 vCPUs (Intel Xeon)."]}}